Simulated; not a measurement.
{"fragment": "CH2", "formula": "CH2", "face": "Ru(10-15)", "about": "Part of a network of reactions for the thermal atomic layer deposition of Ru on itself. The slab was cut from the crystal at rev-vdW-DF2's lattice (a = 2.711, c = 4.276 Å), and is 7.2 Å thick, with its lowest 50% of atoms held. It has narrow (0001) terraces, between steps of both close-packed sorts. In rev-vdW-DF2's tests of this slab with Cl, CO and an adatom, a finer k-mesh than the energies' moved an energy of adsorption by up to 0.01 eV (0.6%), a wider cell (where the site was the same) by 0.01 eV (0.6%), and more held layers by 0.13 eV (7.0%), where the percentages are of those energies' mean size.", "method": "Plane-wave PAW DFT. rev-vdW-DF2 made the structures and vibrations, from starts that learned potentials proposed, and r²SCAN+rVV10, optB88-vdW and RPBE are single points on those structures. optB88-vdW is close kin to rev-vdW-DF2, so their agreement shows little, and RPBE has no dispersion, so it binds large fragments too weakly. A star marks what is adsorbed. Each fragment is alone in its cell on a clean face, where a film that grows is crowded and rough. Energies are electronic, with no zero-point energy unless they say so. The slab is Ru80, with its lowest 40 atoms held, in a cell of 1.35 nm² by 22.5 Å, with a dipole correction. Its k-mesh is 2×2 shifted for structures and 3×3 for energies, which are extrapolated from a Gaussian smearing of 0.2 eV. Each energy had a search for lower electronic states. rev-vdW-DF2's also tested for a magnet, and the other methods have spin only where it found one. Free molecules and solids were relaxed in rev-vdW-DF2 too, in cells and meshes of their own, and each method has one cutoff for them and the slab. Atoms count as bonded within 1.22 times the sum of their covalent radii plus 0.1 Å, and hollows of different stacking aren't told apart. Wavenumbers are with the slab held still, so by the reduced mass the stretch of a bond to one of its atoms is too low, by up to about half where that atom is much the lighter.", "search": "The learned potential PET-MAD relaxed 32 starts, which were made by docking it at random sites. It then tried 16 changes to the lowest. Another learned potential relaxed 96 more starts. DFT relaxed 5 of the proposed structures.", "known_errors": ["Against 9 binding energies of H, O and small molecules on Ru, Rh and Ir, derived from measurements, the mean absolute error was 0.33 eV (29% of the mean size) in rev-vdW-DF2, 0.49 (43%) in r²SCAN+rVV10, 0.33 (29%) in optB88-vdW and 0.29 (25%) in RPBE. In rev-vdW-DF2, all of them were too strong. RPBE's error is mostly that of NH₃ and two alkanes, which it binds too weakly or not at all. In rev-vdW-DF2, 7 differences between them of over 0.2 eV (0.61 on average) were 25% off, and 100% had the right sign. So rev-vdW-DF2 missed our pass mark (0.2 eV and 25%, with differences under 50% off and 85% right in sign). Trends between faces are barely tested. No measured case had a halogen, a precursor or a large ligand, or was on Mo or a compound.", "A random 75 early fragments were searched again, about three times as hard and from another seed. In rev-vdW-DF2 that found a state over 0.1 eV lower (3% of a mean formation energy) in 6 of them, by at most 0.8 eV. The larger ones among them had had about 50 to 65 starts on PET-MAD, where later ones have 112."], "first_starts_that_became_something_else_on_PET-MAD": {"CH* + H*": 1}, "formation_energy_eV": {"reaction": "CH4(g) → CH2* + H2(g)", "rev-vdW-DF2": 0.35, "r²SCAN+rVV10": 0.31, "optB88-vdW": 0.47, "RPBE": 0.85, "range": "0.54 eV, 109% of their mean size (0.16 eV without RPBE)", "signs": "agree"}, "in_rev-vdW-DF2": {"bonded": "C to 3 Ru; H to 1 Ru", "bonds_to_the_slab_Å": {"C1–Ru(s)": [2.07, 2.07, 2.22], "H2–Ru(s)": [1.94]}, "own_bonds_Å": {"C1–H2": 1.18, "C1–H3": 1.1}, "bader_charge_e": -0.45, "bader_charges_e": {"C1": -0.51, "H2": -0.01, "H3": 0.08}, "work_function_eV": {"clean": 4.87, "with_it": 4.75}, "d_band_centre_of_the_bonded_atoms_when_clean_eV": -1.42, "largest_move_of_a_slab_atom_Å": 0.05, "wavenumbers_cm-1": "259 336 400 522 582 686 1408 2234 2957", "poses_and_their_eV_above_it_on_the_structures_mesh": [["C to 2 Ru", -0.02], ["C to 3 Ru; H to 1 Ru", 0.0], ["C to 2 Ru", 0.17], ["C to 3 Ru; H to 1 Ru", 0.17], ["C to 4 Ru; H to 2 Ru", 0.28]], "structure_Å": "C1 0.00 0.00 1.22; H2 1.17 0.12 1.20; H3 -0.19 -0.02 2.30; Ru(s) 1.06 0.11 -0.74; Ru(s) -0.87 -1.45 0.02; Ru(s) -1.16 1.22 0.02"}, "run_times": ["a search for a fragment's poses with the learned potential PET-MAD (83 atoms): 196 s on 16 vCPUs (Intel Xeon).", "relaxations with a learned potential, and not DFT (83 atoms): 12 s on one shared H100.", "rev-vdW-DF2 relaxation of a slab, 6 runs (80 to 83 atoms): 45 to 127 s each on 16 vCPUs (AMD EPYC, Intel Xeon).", "rev-vdW-DF2 single point on a slab, with a search for lower electronic states, 4 runs (80 to 83 atoms): 29 to 731 s each on 16 vCPUs (AMD EPYC, Intel Xeon).", "r²SCAN+rVV10 single point on a slab, with a search for lower electronic states, 2 runs (80 to 83 atoms): 156 to 223 s each on 16 vCPUs (AMD EPYC).", "optB88-vdW single point on a slab, with a search for lower electronic states, 2 runs (80 to 83 atoms): 54 to 109 s each on 16 vCPUs (AMD EPYC, Intel Xeon).", "RPBE single point on a slab, with a search for lower electronic states, 2 runs (80 to 83 atoms): 37 to 48 s each on 16 vCPUs (AMD EPYC).", "rev-vdW-DF2 force constants of an adsorbate by finite differences in the DFT code (83 atoms): 514 s on 16 vCPUs (Intel Xeon)."]}